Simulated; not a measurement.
{"formula": "Cs2Tb2HfTe6", "space_group": "C2/m", "property": "refractive index and optical absorption", "method": {"name": "r²SCAN+rVV10 by independent particles, moved to HSE06's gap, without excitons, local fields, phonons or spin–orbit coupling", "program": "our DFT code", "known_error": "We have no test with 4f electrons held in the core, and in our tests on 54 other crystals with direct gaps over 1.2 eV, it missed the refractive index measured below the gap by 3% on average."}, "notes": ["If p, d or f levels of Te form a band edge, spin–orbit coupling mixes them, which can brighten a weak or forbidden transition, though not one that parity forbids, and can shrink the spread between polarisations. The 4f electrons of Tb are held in the core, so every transition from or to them is missing, and the real crystal can absorb light below these onsets.", "The onsets share the error of HSE06's gap. In our tests on six semiconductors with 4f electrons in the core, HSE06's gap was narrower than the measured one, mostly an edge of absorption, by 0.35 eV on average and by up to 0.6.", "The remaining notes are on the crystal's structure and ground state.", "Tb is calculated as trivalent, with its 4f electrons held in the core, so their moment and levels are left out. Its PAW file is pslibrary's, regenerated with an added f projector that was set by agreement with VASP.", "Without spin–orbit coupling, a narrow gap in r²SCAN+rVV10 of a compound of Sb, Te, Hg or Tl can be too wide as well as too narrow.", "With spin–orbit coupling a gap in r²SCAN+rVV10 is usually too narrow, so it needn't be nearer the real one than the gap without.", "The ground state's values with spin–orbit coupling are our DFT code's without it, plus the changes that VASP finds in r²SCAN, since our DFT code can't add it with our PAW files that hold 4f electrons in the core."], "caution": "Some of these results are doubtful; see the notes after them.", "values": {"refractive_index_at_long_wavelengths": 2.61, "electronic_permittivity": 6.79, "refractive_index_at_589_nm": 3.24, "refractive_index_at_589_nm_by_polarisation": {"perpendicular to the ab plane": 2.69, "along a": 3.44, "along b": 3.52}, "birefringence_at_long_wavelengths": 0.274, "birefringence_at_589_nm": 0.826, "abbe_number": null, "onset_of_direct_absorption_at_1_per_μm_eV": 2.2, "onset_above_band_gap_eV": 0.75, "onset_of_direct_absorption_at_10_per_μm_eV": 2.33, "direct_absorption_at_589_nm_per_μm": 0.27, "efficiency_of_an_ideal_solar_cell_0.5_μm_thick_by_direct_absorption_percent": 11.7}, "structure": {"cell": {"a": 7.501, "b": 12.966, "c": 9.418, "beta": 106.33}, "sites": [["Cs", "4g", 0, 0.1722, 0], ["Tb", "4h", 0, 0.3321, 0.5], ["Hf", "2c", 0, 0, 0.5], ["Te", "4i", 0.2521, 0, 0.3129], ["Te", "8j", 0.2265, 0.1565, 0.6893]], "relaxed_in": "r²SCAN+rVV10", "starting_structure": "a calculated one from the Alexandria database"}, "ground_state": {"method": "r²SCAN+rVV10", "program": "our DFT code", "energy_above_hull_meV_per_atom": 17, "magnetic_order_without_4f_moments": "none"}, "notes_on_the_results": {"notes": ["Every transition is moved up by 0.44 eV, which makes the least direct gap 2.08 eV, as in HSE06. The band gap in HSE06 is 1.45 eV, and without phonons nothing is absorbed between the two.", "The transition across r²SCAN+rVV10's least direct gap, at Γ, is weak: its Kane energy 2|p|²/m is 0.53 eV, as a mean over polarisations. That is summed over the 2 transitions within about 0.03 eV of the lowest. The first transition at that point whose mean Kane energy is 1 eV or more lies 0.20 eV higher.", "Some polarisation reaches 1 per μm at 2.13 eV, and at 2.49 eV all of them do, a spread of 0.36 eV. The first polarisation lies along b and the last perpendicular to the ab plane, 90° apart.", "Up to 9 eV, the mean ε₂, smoothed by 0.1 eV, has peaks of 11 at 2.7 eV, 9.3 at 5.3 eV and 7.5 at 6.1 eV.", "Light of 589 nm lies above the direct gap, so the index there is the real part of a complex one, which we haven't tested and which can change fast with the wavelength. The mean index rises by 0.9648 from 656 to 486 nm, for an Abbe number of 2.3, which doesn't count, since the crystal absorbs at or near those wavelengths.", "Sunlight (AM1.5G) offers 30.7 mA/cm² above the band gap of 1.45 eV, of which a film 500 nm thick on a mirror, with no reflection at its front, absorbs 11.2 by direct transitions. With only the radiative loss of a perfect absorber with that gap, a film's efficiency would be 11.7%. With so indirect a gap a real film also absorbs with a phonon's help, as silicon does, and could be far more efficient.", "Spin–orbit coupling, which is left out, narrows the least direct gap by an estimated 0.37 eV, and may move the onsets by as much. The absorption at 589 nm could then be much stronger. A solar cell's efficiency could be far from this one.", "The remaining notes are on the crystal's structure and ground state.", "The ground state's band edges weren't searched for again with spin–orbit coupling, so its gap with that may be too wide."]}, "run_times": {"this_property": ["Our DFT code, HSE06 single point with band energies (11 atoms, 45 k-points, bands at 6 k-points): 2.2 min on 32 vCPUs (AMD EPYC).", "Our DFT code, r²SCAN+rVV10 single point with independent-particle optics (11 atoms, 45 k-points, 170 bands, k·p interpolation between the k-points): 4.9 min on 4 vCPUs (Intel Xeon).", "Our DFT code, r²SCAN+rVV10 single point with independent-particle optics (11 atoms, 45 k-points, 1 k-point for the optics, 40 empty bands): 77 s on 4 vCPUs (Intel Xeon).", "Together these used 95 vCPU-minutes."]}}